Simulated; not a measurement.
{"formula": "NiP2TeO8", "space_group": "P2_1/m", "property": "phonon spectrum", "method": {"name": "harmonic phonons by finite displacements in r²SCAN+U", "program": "Our DFT code for the forces and phonopy 4.13 for the interpolation, with our own scripts for the force constants and sums", "known_error": "In our tests of r²SCAN, 11 of 136 crystals with a measured structure had an imaginary mode, and in 7 crystals whose lowest mode was at 20i to 73i cm⁻¹, VASP's lay within 9 cm⁻¹ of it."}, "notes": ["The force constants are from frozen waves at 8 distinct wavevectors, on a superlattice that is at least 9 Å across.", "Its magnetic state has less symmetry than its space group, as has any distortion that comes with it, which can split modes, and where it makes two kinds of one named point, the softer is listed.", "The LO–TO splitting is from Born charges and ε∞ found by perturbation theory in our DFT code with PBEsol+U, on the crystal as relaxed in PBEsol+U, with a U of 6.2 eV on Ni, so the longitudinal modes and the highest frequency are less sure than the rest.", "The optical frequencies at Γ are without the shift of the longitudinal modes.", "The zone's boundary is listed only where a wave doubles the cell.", "The dispersion's lines are in the reciprocal axes of the conventional cell, and run from Γ up to the wave that doubles the primitive cell. A point with * is interpolated, which is least sure for the lowest branches, and can make a real mode imaginary. At ζ = 0 the longitudinal modes have their shift for that direction. On a superlattice under 10 Å across, a low mode with * can be off by half or more, as one was in our test of HfVGe. The moments make some equivalent directions unlike. Each line is only one of those, and its indices don't say which.", "A negative frequency is an imaginary one.", "Wavevectors q are in the reciprocal axes of the conventional cell.", "The values leave out spin–orbit coupling.", "The remaining notes are on the crystal's structure and ground state.", "In our tests on oxides of divalent Mn or Ni, the gap in r²SCAN with a U was mostly too narrow, by up to 1.8 eV.", "r²SCAN+U can choose the wrong magnetic order, or give one to a crystal that really has none."], "caution": "Some of these results are doubtful; see the notes after them.", "values": {"has_imaginary_modes": true, "most_imaginary_frequency_cm-1": -68, "most_imaginary_at": "Γ", "highest_frequency_cm-1": 1297, "optical_frequencies_at_gamma_cm-1": [-68, -49, 38, 75, 97, 113, 114, 123, 124, 133, 143, 144, 165, 173, 188, 192, 193, 216, 217, 222, 236, 240, 247, 264, 264, 290, 308, 317, 322, 323, 337, 348, 356, 360, 366, 370, 429, 472, 478, 491, 498, 502, 518, 528, 533, 543, 549, 563, 573, 615, 616, 661, 666, 883, 894, 945, 945, 968, 974, 975, 989, 990, 997, 1006, 1083, 1113, 1118, 1204, 1261], "highest_longitudinal_frequency_at_gamma_cm-1": 1295, "frequencies_at_zone_boundary_cm-1": {"q = (0, 0, 1/2)": [-61, -50, 34, 44, 44, 69, 79, 95, 105, 122, 124, 126, 129, 138, 145, 178, 182, 189, 190, 203, 204, 207, 209, 239, 240, 243, 263, 266, 289, 305, 316, 324, 336, 341, 348, 366, 369, 383, 387, 428, 475, 476, 485, 502, 503, 516, 530, 531, 547, 552, 565, 576, 615, 617, 668, 668, 893, 897, 945, 945, 973, 974, 975, 989, 990, 996, 1006, 1107, 1113, 1163, 1204, 1297], "q = (1/2, 0, 0)": [11, 61, 76, 80, 81, 89, 107, 113, 122, 127, 127, 128, 138, 146, 153, 156, 164, 177, 178, 201, 209, 210, 214, 229, 235, 255, 258, 266, 285, 293, 302, 308, 338, 350, 352, 355, 357, 376, 385, 435, 473, 485, 490, 502, 503, 520, 525, 531, 546, 553, 563, 568, 641, 652, 653, 673, 917, 921, 945, 946, 968, 974, 976, 990, 992, 997, 1004, 1086, 1130, 1153, 1211, 1226], "q = (1/2, 0, 1/2)": [13, 61, 73, 84, 93, 95, 119, 124, 124, 125, 125, 140, 140, 142, 142, 155, 161, 181, 191, 193, 207, 210, 210, 225, 233, 246, 259, 267, 278, 283, 298, 308, 327, 330, 357, 377, 380, 383, 384, 435, 468, 485, 492, 495, 502, 521, 527, 529, 547, 548, 563, 570, 643, 649, 655, 675, 920, 920, 945, 946, 970, 971, 976, 990, 992, 998, 1004, 1082, 1136, 1152, 1210, 1225], "q = (1/2, 1/2, 0)": [27, 28, 90, 90, 101, 101, 112, 113, 137, 137, 142, 142, 162, 162, 168, 168, 176, 176, 194, 194, 209, 209, 217, 217, 244, 244, 277, 277, 290, 290, 329, 329, 348, 348, 359, 360, 383, 383, 424, 424, 478, 478, 484, 484, 514, 514, 533, 533, 543, 543, 567, 567, 644, 644, 658, 658, 903, 903, 960, 960, 974, 974, 983, 983, 1002, 1002, 1059, 1059, 1135, 1135, 1216, 1216], "q = (1/2, 1/2, 1/2)": [28, 28, 97, 97, 102, 102, 122, 122, 131, 131, 149, 149, 160, 160, 168, 168, 182, 182, 189, 189, 200, 200, 218, 218, 244, 244, 268, 268, 288, 288, 328, 328, 336, 336, 382, 382, 387, 387, 422, 422, 477, 477, 483, 483, 517, 517, 525, 525, 543, 543, 568, 568, 646, 646, 658, 658, 903, 903, 962, 962, 972, 972, 984, 984, 1002, 1002, 1057, 1057, 1138, 1138, 1214, 1214], "q = (0, 1/2, 0)": [53, 53, 65, 65, 96, 96, 111, 111, 115, 115, 133, 133, 167, 167, 170, 170, 182, 182, 196, 196, 208, 208, 221, 221, 263, 263, 278, 278, 302, 302, 327, 327, 342, 342, 370, 370, 375, 375, 415, 415, 478, 478, 489, 489, 521, 521, 523, 523, 555, 555, 567, 567, 617, 617, 660, 660, 883, 883, 967, 967, 973, 973, 978, 978, 1021, 1021, 1072, 1072, 1112, 1112, 1223, 1223], "q = (0, 1/2, 1/2)": [56, 56, 83, 83, 90, 90, 109, 109, 118, 118, 143, 143, 161, 161, 163, 163, 186, 186, 194, 194, 198, 198, 218, 218, 263, 263, 278, 278, 293, 293, 328, 328, 352, 352, 373, 373, 381, 381, 412, 412, 480, 480, 489, 489, 517, 517, 525, 525, 553, 553, 565, 565, 617, 617, 661, 661, 884, 884, 968, 968, 973, 973, 978, 978, 1012, 1013, 1080, 1080, 1110, 1110, 1227, 1227]}, "dispersion_cm-1": {"(ζ, 0, 0)": {"ζ = 0": [-68, -49, 0, 0, 0, 38, 75, 97, 113, 114, 123, 124, 143, 144, 165, 173, 180, 188, 192, 196, 217, 222, 236, 240, 247, 262, 264, 264, 290, 308, 317, 322, 325, 337, 348, 360, 366, 370, 392, 429, 472, 478, 498, 502, 503, 518, 528, 533, 543, 553, 563, 573, 615, 638, 666, 671, 894, 912, 945, 945, 974, 975, 979, 989, 990, 997, 1006, 1110, 1113, 1151, 1204, 1267], "ζ = 1/4*": [-44, 27, 46, 51, 67, 90, 96, 114, 116, 119, 125, 131, 136, 145, 149, 164, 177, 181, 196, 200, 202, 217, 228, 239, 239, 252, 257, 257, 292, 294, 307, 314, 325, 336, 353, 371, 372, 379, 382, 432, 470, 483, 492, 500, 503, 519, 526, 532, 542, 552, 562, 568, 626, 647, 659, 676, 904, 919, 945, 945, 966, 973, 979, 990, 995, 995, 1006, 1100, 1122, 1151, 1206, 1246], "ζ = 1/2": [11, 61, 76, 80, 81, 89, 107, 113, 122, 127, 127, 128, 138, 146, 153, 156, 164, 177, 178, 201, 209, 210, 214, 229, 235, 255, 258, 266, 285, 293, 302, 308, 338, 350, 352, 355, 357, 376, 385, 435, 473, 485, 490, 502, 503, 520, 525, 531, 546, 553, 563, 568, 641, 652, 653, 673, 917, 921, 945, 946, 968, 974, 976, 990, 992, 997, 1004, 1086, 1130, 1153, 1211, 1226]}, "(0, ζ, 0)": {"ζ = 0": [-68, 0, 0, 0, 38, 75, 86, 113, 114, 123, 124, 133, 143, 144, 156, 165, 184, 192, 193, 211, 216, 217, 222, 236, 242, 247, 264, 290, 308, 317, 319, 322, 323, 337, 356, 360, 366, 370, 377, 429, 472, 478, 491, 498, 506, 528, 533, 543, 543, 549, 563, 573, 615, 616, 661, 666, 883, 894, 945, 968, 974, 975, 981, 989, 997, 1006, 1056, 1083, 1113, 1118, 1204, 1261], "ζ = 1/4*": [-12, 34, 63, 66, 77, 89, 96, 102, 117, 131, 132, 141, 141, 156, 162, 163, 180, 188, 193, 204, 204, 214, 221, 235, 248, 252, 268, 297, 301, 310, 323, 331, 334, 343, 357, 362, 373, 373, 394, 419, 476, 478, 489, 491, 514, 522, 528, 534, 551, 553, 564, 571, 616, 616, 660, 663, 882, 889, 955, 967, 972, 975, 979, 986, 1008, 1016, 1061, 1081, 1112, 1115, 1208, 1247], "ζ = 1/2": [53, 53, 65, 65, 96, 96, 111, 111, 115, 115, 133, 133, 167, 167, 170, 170, 182, 182, 196, 196, 208, 208, 221, 221, 263, 263, 278, 278, 302, 302, 327, 327, 342, 342, 370, 370, 375, 375, 415, 415, 478, 478, 489, 489, 521, 521, 523, 523, 555, 555, 567, 567, 617, 617, 660, 660, 883, 883, 967, 967, 973, 973, 978, 978, 1021, 1021, 1072, 1072, 1112, 1112, 1223, 1223]}, "(0, 0, ζ)": {"ζ = 0": [-68, -49, 0, 0, 0, 38, 75, 97, 113, 114, 123, 124, 142, 143, 162, 165, 173, 188, 192, 195, 216, 217, 222, 240, 240, 247, 264, 264, 290, 308, 317, 322, 331, 344, 348, 360, 366, 370, 394, 429, 472, 478, 491, 498, 502, 518, 528, 533, 543, 559, 566, 573, 615, 616, 666, 670, 894, 896, 945, 945, 972, 974, 975, 989, 990, 997, 1006, 1106, 1113, 1157, 1204, 1295], "ζ = 1/4*": [-64, -49, 23, 28, 40, 54, 74, 88, 115, 118, 123, 126, 137, 138, 157, 171, 178, 189, 189, 199, 211, 213, 216, 237, 242, 245, 264, 265, 290, 308, 314, 323, 334, 343, 348, 366, 370, 370, 393, 429, 473, 478, 487, 501, 502, 517, 528, 532, 545, 556, 565, 575, 615, 617, 667, 670, 893, 897, 945, 945, 972, 974, 975, 989, 990, 996, 1006, 1106, 1113, 1160, 1204, 1296], "ζ = 1/2": [-61, -50, 34, 44, 44, 69, 79, 95, 105, 122, 124, 126, 129, 138, 145, 178, 182, 189, 190, 203, 204, 207, 209, 239, 240, 243, 263, 266, 289, 305, 316, 324, 336, 341, 348, 366, 369, 383, 387, 428, 475, 476, 485, 502, 503, 516, 530, 531, 547, 552, 565, 576, 615, 617, 668, 668, 893, 897, 945, 945, 973, 974, 975, 989, 990, 996, 1006, 1107, 1113, 1163, 1204, 1297]}}, "density_of_states": {"bin_width_cm-1": 100, "percent_of_modes": [8, 19, 13, 13, 7, 11, 6, 0, 1, 11, 4, 3, 3], "percent_imaginary": 0.6}, "mean_frequency_cm-1": null, "zero_point_energy_meV_per_atom": null, "vibrational_entropy_J_per_K_mol_atoms": null, "isochoric_heat_capacity_J_per_K_mol_atoms": null}, "structure": {"cell": {"a": 4.78, "b": 6.36, "c": 9.7, "beta": 99.82}, "sites": [["Ni", "2e", 0.155, 0.25, 0.2175], ["P", "2e", 0.7419, 0.25, 0.4068], ["P", "2e", 0.8329, 0.25, 0.8921], ["Te", "2e", 0.2864, 0.25, 0.6808], ["O", "2e", 0.1446, 0.25, 0.8519], ["O", "2e", 0.4232, 0.25, 0.3981], ["O", "2e", 0.8715, 0.25, 0.5628], ["O", "2e", 0.8782, 0.25, 0.0478], ["O", "4f", 0.1449, 0.5661, 0.6731], ["O", "4f", 0.3308, 0.5575, 0.1779]], "relaxed_in": "r²SCAN+U (U = 2.4 eV on Ni)", "starting_structure": "a calculated one from the Materials Project"}, "ground_state": {"method": "r²SCAN+U", "program": "our DFT code", "energy_above_hull_meV_per_atom": 48, "magnetic_order": "antiferromagnetic"}, "notes_on_the_results": {"notes": ["There are imaginary modes at 2 of the 8 wavevectors that were calculated. The lowest calculated mode is 68i cm⁻¹ at Γ. It has 61% of its kinetic energy on O and 39% on Ni. O moves furthest. So the crystal would distort at 0 K, unless zero-point motion prevents it. Heat can make such a structure stable, which harmonic phonons can't show.", "The sums over the modes don't count as values, since they need every mode to be real. With every imaginary mode, which is 0.6% of all, taken as a real one of the same size, the sums over the zone give a mean frequency of 471 cm⁻¹, a zero-point energy of 87.6 meV per atom, and at 298 K an entropy of 18.2 and a heat capacity of 16.6 J/(K·mol of atoms). The lowest gap in the spectrum runs from 435 to 468 cm⁻¹.", "The forces are those of its calculated antiferromagnetic order at 0 K.", "The remaining notes are on the crystal's structure and ground state.", "The crystal's relaxation moved far from the starting structure."]}, "run_times": {"this_property": ["Our DFT code, r²SCAN+U single point, 334 runs (spin-polarised): from 22 s (48 atoms, 16 k-points) to 2.8 min (96 atoms, 8 k-points) on 16 vCPUs, summing to 6.0 h.", "Our DFT code, PBEsol+U single point, 2 runs (48 atoms, spin-polarised): 20 s (20 k-points) and 52 s (72 k-points) on 16 vCPUs (AMD EPYC).", "Our DFT code, PBEsol+U relaxation (48 atoms, 20 k-points, spin-polarised, 8 steps): 28 s on 16 vCPUs (AMD EPYC).", "Our DFT code, PBEsol+U single point with band energies, 2 runs (48 atoms, 72 k-points, spin-polarised): 1.7 min (bands at 102 k-points) and 3.3 min (bands at 120 k-points) on 16 vCPUs.", "Our DFT code, PBEsol+U DFPT permittivity and Born charges with their ground state (48 atoms, 16 k-points, 128-point k-mesh for the field's response in a reduced basis, spin-polarised): 18 min on 32 vCPUs (Intel Xeon).", "phonopy, phonon spectrum and thermal properties from given force constants (24 atoms): 11 s on 4 vCPUs (AMD EPYC).", "phonopy, phonon density of states from given force constants (24 atoms): 4 s on 4 vCPUs (AMD EPYC).", "phonopy, phonon dispersion from given force constants (24 atoms): 2 s on 4 vCPUs (AMD EPYC).", "Together these used 108 vCPU-hours."]}}